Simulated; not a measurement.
{"material": "amorphous Sc₀.₇Mg₀.₃O₀.₈₂N₀.₃₅ on monolayer WS₂", "family": "amorphous insulators on monolayer channels", "design": {"channel": "WS2", "host": "Sc", "guest": "Mg", "share": 0.3, "nitrogen": 0.3}, "what": "one cell of amorphous Sc₀.₇Mg₀.₃O₀.₈₂N₀.₃₅", "formula": "Mg16Sc37N19O43", "method": "Quenched from the melt with the learned potential PET-MAD, which also gave the vibrations, and relaxed with its cell in r²SCAN (our DFT code). The gap with vibrations is from one snapshot, so its difference from the gap at rest is noisy. A gap is at Γ. It passes over one filled level for every 20 anions, and up to as many empty ones that are spread over fewer than ten atoms. Our DFT code is version 0.2.0, and VASP is version 6.6.1, in our patched build r10. PET-MAD gives forces in two ways, as the gradient of its energy and by a quicker direct prediction, which needn't agree with it. This cell was quenched with the gradient, and the glasses in the method's own check against measurements with the direct forces. The optical permittivity is from r²SCAN in VASP.", "check_against_measurements": {"summary": "This method failed its check, against 20 barriers for holes by photoemission on MoS₂ and WS₂ of one or more layers. A change of insulator was 1.31 eV off (root mean square), where 0.5 was allowed and predicting no change gives 1.28. The values were 1.0 eV off, and the worst, one each of TiO₂ and ZnO, 2.5 eV. Three changes of channel on silica were 0.95 eV off, against 0.57. Six conduction edges by internal photoemission were from 0.4 eV too low to 1.4 eV too high. These figures are from before hydrogen was tethered to the anions in the melt. The channel's gap, which the barrier for electrons subtracts, is unchecked, as are the density, the permittivity and the bonds.", "properties": {}}, "caveats": ["By our own rule, a cell is partly crystallised if its cations' strongest Bragg peak is over half a perfect crystal's. Glassy ones have 0.15 to 0.4 of it, and some lie between.", "The hybrid's gaps of these glasses can miss those of real films by about 2 eV either way. Silica's is 9.9 eV against a measured 8.9 (Afanas'ev and Stesmans, 2000)."], "quench_ps": 13.8, "partly_crystallised": false, "density_g_cm3": 3.327, "optical_permittivity_zz": 4.557, "gap_ev": {"r2scan": 3.093, "hse06": 3.853, "dielectric_dependent_pbe0": 4.351, "dielectric_dependent_pbe0_with_vibrations": 4.169}, "cations": {"Mg": {"anions_around": 4.562, "median_bond_angstrom": 2.046}, "Sc": {"anions_around": 5.162, "median_bond_angstrom": 2.132}}, "largest_force_left_ev_angstrom": 0.037, "structure_from_learned_potential": {"lattice_angstrom": [[11.47, 0.0, 0.0], [0.0, 11.47, 0.0], [0.0, 0.0, 11.47]], "sites_fractional": [["Sc", 0.4179, 0.8462, 0.2313], ["Mg", 0.6169, 0.9722, 0.1131], ["Mg", 0.6103, 0.676, 0.0291], ["Mg", 0.086, 0.1358, 0.1399], ["Sc", 0.4771, 0.0957, 0.8256], ["O", 0.9504, 0.5804, 0.9893], ["O", 0.8677, 0.6654, 0.6951], ["N", 0.3711, 0.1682, 0.6983], ["Sc", 0.9525, 0.4024, 0.0235], ["Sc", 0.6068, 0.9104, 0.4602], ["O", 0.1078, 0.6178, 0.7392], ["N", 0.0637, 0.3199, 0.1335], ["Mg", 0.1885, 0.9455, 0.926], ["O", 0.6958, 0.4537, 0.828], ["O", 0.0878, 0.5714, 0.4416], ["O", 0.7041, 0.5044, 0.5477], ["O", 0.2875, 0.8264, 0.1057], ["O", 0.62, 0.7286, 0.4258], ["O", 0.3981, 0.3291, 0.9812], ["Mg", 0.2211, 0.6585, 0.3835], ["O", 0.5851, 0.2454, 0.8543], ["Sc", 0.8491, 0.4744, 0.4564], ["Mg", 0.4532, 0.6906, 0.4642], ["Mg", 0.1162, 0.4167, 0.4946], ["Sc", 0.0643, 0.1888, 0.8545], ["Sc", 0.7943, 0.1619, 0.0923], ["Sc", 0.823, 0.5687, 0.8379], ["N", 0.1473, 0.973, 0.3165], ["Sc", 0.4717, 0.1754, 0.5477], ["Mg", 0.9387, 0.8072, 0.7708], ["O", 0.2581, 0.1805, 0.1493], ["Sc", 0.3936, 0.8285, 0.9635], ["Sc", 0.5821, 0.3218, 0.0127], ["O", 0.5965, 0.987, 0.7683], ["O", 0.2447, 0.7904, 0.8557], ["N", 0.1029, 0.2613, 0.403], ["N", 0.7467, 0.7155, 0.9155], ["Sc", 0.4127, 0.5175, 0.9515], ["N", 0.7671, 0.3505, 0.053], ["Sc", 0.4076, 0.113, 0.0921], ["O", 0.3397, 0.1811, 0.4418], ["Sc", 0.6124, 0.357, 0.7154], ["N", 0.2318, 0.385, 0.6308], ["Sc", 0.9639, 0.3102, 0.2829], ["Sc", 0.1233, 0.6585, 0.9133], ["N", 0.3771, 0.0099, 0.9476], ["O", 0.3806, 0.6696, 0.2781], ["O", 0.4397, 0.5175, 0.4343], ["N", 0.9077, 0.1734, 0.9501], ["Sc", 0.2586, 0.2579, 0.307], ["Sc", 0.904, 0.2595, 0.5956], ["O", 0.5918, 0.1605, 0.0814], ["O", 0.3153, 0.4042, 0.23], ["O", 0.8265, 0.293, 0.4331], ["O", 0.5389, 0.509, 0.0795], ["O", 0.9208, 0.7946, 0.2111], ["Sc", 0.4529, 0.5019, 0.2574], ["Sc", 0.8672, 0.7321, 0.0417], ["O", 0.9996, 0.7996, 0.9324], ["Sc", 0.0852, 0.4162, 0.737], ["O", 0.6091, 0.4217, 0.2899], ["O", 0.4711, 0.008, 0.2115], ["O", 0.4453, 0.4605, 0.7729], ["N", 0.7882, 0.9797, 0.0629], ["N", 0.7572, 0.2306, 0.6922], ["Sc", 0.7985, 0.2882, 0.8589], ["Sc", 0.2266, 0.3641, 0.0559], ["O", 0.3832, 0.648, 0.6215], ["Mg", 0.5865, 0.4328, 0.4532], ["Sc", 0.0151, 0.6772, 0.5726], ["Sc", 0.2132, 0.2048, 0.5872], ["N", 0.872, 0.6907, 0.4441], ["O", 0.8364, 0.9471, 0.7852], ["O", 0.7251, 0.8781, 0.5929], ["Sc", 0.9244, 0.9885, 0.9444], ["O", 0.9965, 0.8497, 0.6164], ["O", 0.1997, 0.7662, 0.5208], ["Mg", 0.8668, 0.9577, 0.2168], ["Sc", 0.3266, 0.3221, 0.7928], ["Sc", 0.7273, 0.679, 0.5715], ["Sc", 0.7318, 0.478, 0.1818], ["O", 0.8936, 0.0675, 0.5254], ["N", 0.8872, 0.4781, 0.2765], ["O", 0.9283, 0.4061, 0.8405], ["Sc", 0.0469, 0.0875, 0.4042], ["O", 0.0765, 0.0155, 0.8245], ["N", 0.2474, 0.5517, 0.0031], ["N", 0.1343, 0.6935, 0.2383], ["O", 0.4758, 0.6786, 0.9075], ["O", 0.0766, 0.9873, 0.0592], ["O", 0.4235, 0.8703, 0.4221], ["N", 0.1702, 0.3332, 0.8804], ["Mg", 0.8704, 0.8833, 0.501], ["Mg", 0.3789, 0.4739, 0.5904], ["Mg", 0.4906, 0.6266, 0.7473], ["Sc", 0.1154, 0.8593, 0.1854], ["N", 0.7467, 0.932, 0.3494], ["O", 0.9649, 0.4321, 0.5843], ["O", 0.7308, 0.6564, 0.1597], ["O", 0.6242, 0.0841, 0.5101], ["N", 0.9048, 0.1313, 0.2586], ["N", 0.0505, 0.2159, 0.6824], ["O", 0.5303, 0.8176, 0.0948], ["Mg", 0.0309, 0.0182, 0.6615], ["Mg", 0.246, 0.7221, 0.6867], ["O", 0.6162, 0.7108, 0.6951], ["Sc", 0.2461, 0.922, 0.4564], ["Mg", 0.2647, 0.6513, 0.144], ["Sc", 0.6875, 0.8319, 0.7917], ["Sc", 0.7765, 0.1198, 0.3968], ["Sc", 0.9869, 0.633, 0.2974], ["Sc", 0.7325, 0.052, 0.6726], ["Sc", 0.7563, 0.7499, 0.3101], ["O", 0.5159, 0.3379, 0.5691], ["O", 0.1534, 0.0385, 0.5448]]}, "structure_after_r2scan": {"lattice_angstrom": [[11.269, 0.077, -0.108], [0.077, 11.379, -0.02], [-0.108, -0.02, 11.704]], "sites_fractional": [["Sc", 0.4055, 0.8331, 0.2259], ["Mg", 0.6331, 0.9573, 0.1491], ["Mg", 0.6058, 0.675, 0.0423], ["Mg", 0.0961, 0.1263, 0.1502], ["Sc", 0.4804, 0.1007, 0.8323], ["O", 0.96, 0.5665, 0.9766], ["O", 0.8792, 0.6705, 0.6956], ["N", 0.3841, 0.1856, 0.7006], ["Sc", 0.9631, 0.3817, 0.9993], ["Sc", 0.594, 0.9247, 0.4228], ["O", 0.114, 0.6031, 0.739], ["N", 0.0651, 0.3136, 0.1303], ["Mg", 0.1567, 0.9082, 0.9321], ["O", 0.6659, 0.4836, 0.7951], ["O", 0.0918, 0.5645, 0.4497], ["O", 0.7036, 0.5375, 0.5394], ["O", 0.273, 0.8271, 0.0937], ["O", 0.6175, 0.7388, 0.4219], ["O", 0.3927, 0.3301, 0.9767], ["Mg", 0.2461, 0.6276, 0.4178], ["O", 0.5972, 0.2449, 0.8723], ["Sc", 0.8395, 0.4761, 0.4538], ["Mg", 0.4623, 0.707, 0.4952], ["Mg", 0.1062, 0.4081, 0.4996], ["Sc", 0.0642, 0.1714, 0.8467], ["Sc", 0.7938, 0.1635, 0.0928], ["Sc", 0.8156, 0.5701, 0.8254], ["N", 0.1239, 0.9833, 0.3012], ["Sc", 0.4839, 0.1935, 0.5471], ["Mg", 0.9449, 0.8183, 0.7678], ["O", 0.2702, 0.1767, 0.1582], ["Sc", 0.393, 0.8308, 0.9633], ["Sc", 0.5802, 0.3195, 0.0263], ["O", 0.585, 0.9873, 0.7592], ["O", 0.2461, 0.7785, 0.8568], ["N", 0.1048, 0.2674, 0.3948], ["N", 0.7473, 0.7041, 0.9274], ["Sc", 0.4108, 0.5194, 0.9551], ["N", 0.77, 0.3499, 0.0492], ["Sc", 0.4198, 0.0974, 0.1079], ["O", 0.3483, 0.2032, 0.4467], ["Sc", 0.589, 0.3499, 0.7266], ["N", 0.2233, 0.3824, 0.6353], ["Sc", 0.9672, 0.3182, 0.2733], ["Sc", 0.1222, 0.6415, 0.9087], ["N", 0.3908, 0.013, 0.9542], ["O", 0.4207, 0.6609, 0.2086], ["O", 0.4102, 0.5484, 0.4291], ["N", 0.9079, 0.1728, 0.94], ["Sc", 0.2635, 0.2647, 0.308], ["Sc", 0.8893, 0.2525, 0.5945], ["O", 0.5929, 0.1663, 0.1098], ["O", 0.3149, 0.4094, 0.2269], ["O", 0.8172, 0.2964, 0.4327], ["O", 0.5468, 0.4948, 0.08], ["O", 0.9397, 0.7868, 0.2033], ["Sc", 0.4611, 0.5025, 0.2466], ["Sc", 0.8775, 0.7127, 0.0418], ["O", 0.0068, 0.7929, 0.9337], ["Sc", 0.0681, 0.4123, 0.7336], ["O", 0.6223, 0.4475, 0.3058], ["O", 0.4816, 0.9926, 0.2369], ["O", 0.4305, 0.4567, 0.7835], ["N", 0.785, 0.9811, 0.0593], ["N", 0.7378, 0.2217, 0.6865], ["Sc", 0.7862, 0.2743, 0.8539], ["Sc", 0.2285, 0.3595, 0.0601], ["O", 0.4084, 0.6438, 0.6417], ["Mg", 0.5733, 0.4712, 0.4604], ["Sc", 0.0252, 0.68, 0.5784], ["Sc", 0.2235, 0.2034, 0.5858], ["N", 0.8844, 0.7062, 0.4425], ["O", 0.8173, 0.9348, 0.7904], ["O", 0.7213, 0.8935, 0.5579], ["Sc", 0.9126, 0.9866, 0.9434], ["O", 0.9952, 0.8572, 0.6122], ["O", 0.202, 0.7482, 0.5439], ["Mg", 0.8791, 0.9582, 0.209], ["Sc", 0.3115, 0.3259, 0.8004], ["Sc", 0.736, 0.7074, 0.5777], ["Sc", 0.7402, 0.4797, 0.1821], ["O", 0.8927, 0.0718, 0.5067], ["N", 0.8957, 0.4911, 0.2818], ["O", 0.9039, 0.4024, 0.822], ["Sc", 0.0464, 0.0978, 0.4053], ["O", 0.066, 0.9943, 0.8171], ["N", 0.2437, 0.5477, 0.0111], ["N", 0.1764, 0.7244, 0.2884], ["O", 0.4828, 0.6765, 0.911], ["O", 0.0655, 0.9878, 0.0571], ["O", 0.3998, 0.8518, 0.4125], ["N", 0.1458, 0.333, 0.8858], ["Mg", 0.8769, 0.8922, 0.4882], ["Mg", 0.3729, 0.4767, 0.6046], ["Mg", 0.5322, 0.6112, 0.7606], ["Sc", 0.1129, 0.8577, 0.1834], ["N", 0.7368, 0.9313, 0.3164], ["O", 0.9545, 0.4247, 0.5822], ["O", 0.7345, 0.6564, 0.1609], ["O", 0.6174, 0.0922, 0.4856], ["N", 0.8964, 0.1407, 0.2517], ["N", 0.0496, 0.2032, 0.6762], ["O", 0.531, 0.8282, 0.0872], ["Mg", 0.051, 0.0147, 0.6515], ["Mg", 0.2618, 0.7094, 0.7012], ["O", 0.6323, 0.7343, 0.7088], ["Sc", 0.2205, 0.8866, 0.4352], ["Mg", 0.2578, 0.6463, 0.1521], ["Sc", 0.6735, 0.8383, 0.8357], ["Sc", 0.7713, 0.1309, 0.3839], ["Sc", 0.0033, 0.6428, 0.3151], ["Sc", 0.7193, 0.035, 0.6641], ["Sc", 0.7556, 0.7462, 0.3109], ["O", 0.5128, 0.3647, 0.5692], ["O", 0.1663, 0.0319, 0.5293]]}, "run_times": ["r²SCAN and HSE06 on the channel in our DFT code, 2 runs (3 to 12 atoms): 22 to 28 s each on 16 vCPUs (AMD EPYC, Intel Xeon).", "melt and quench of the film with PET-MAD, 16 runs (142 atoms): 1,561 to 2,789 s each on 4 vCPUs (AMD EPYC).", "relaxation of the sheet on the film with PET-MAD and D3, 16 runs (178 atoms): 333 to 704 s each on 4 vCPUs (AMD EPYC).", "r²SCAN+rVV10 relaxation of the stack in our DFT code, 16 runs (178 atoms): 73 to 138 s each on 16 vCPUs (AMD EPYC, Intel Xeon).", "melt, quench and vibrations of the glass with PET-MAD, on its energy's gradient, 6 runs (115 atoms): 2,660 to 3,699 s each on 4 vCPUs (AMD EPYC, Intel Xeon).", "r²SCAN relaxation of the glass in our DFT code, 6 runs (115 atoms): 99 to 549 s each on 16 vCPUs (AMD EPYC, Intel Xeon).", "levels of the glass in our DFT code, once with HSE06 and twice with dielectric-dependent PBE0, 6 runs (115 atoms): 257 to 575 s each on 16 vCPUs (AMD EPYC, Intel Xeon)."]}